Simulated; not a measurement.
{"formula": "MnPtGa", "space_group": "P6_3/mmc", "property": "relaxed structure and ground state", "method": {"name": "r²SCAN0", "program": "dft", "in_general": "The crystal is relaxed with density functional theory in a plane-wave PAW code, using r²SCAN0, a hybrid of r²SCAN with a quarter of exact exchange, with spin. DFT starts from a learned potential's guess (PET-MAD or PET-OMat) where that lies near the starting structure, and from the starting structure too where the guess goes far. A few collinear magnetic orders are tried wherever a moment survives, and the relaxation keeps the starting symmetry unless such an order lowers it. All this is at 0 K, for perfectly ordered crystals, without zero-point energy, spin–orbit coupling, a Hubbard U or long-range dispersion forces. Here r²SCAN relaxes each crystal first and searches its magnetic orders. r²SCAN0 then relaxes it again on a coarser k-mesh, and its energy is corrected to the usual mesh by the change that r²SCAN shows between the two. In HSE06, where we tested it, that leaves an error of about 2 meV per atom in an insulator, and up to 20 in a metal. Where both functionals give a crystal no moments and a gap of over 0.15 eV, and r²SCAN shows that the coarser mesh displaces its structure, that is corrected in the same way.", "caveats": ["In a magnetic alloy or element, r²SCAN0 has several states of the d orbitals, and one of lower symmetry may lie below this one. In our tests in HSE06 one did in four of eight such metals, by 0.04 to 0.21 eV per atom. Opposed spins can themselves lower the symmetry and reach such a state, so the difference between the two orders may be off by as much."]}, "notes": ["In a magnetic alloy or element, r²SCAN0 has several states of the d orbitals, and one of lower symmetry may lie below this one. In our tests in HSE06 one did in four of eight such metals, by 0.04 to 0.21 eV per atom. Opposed spins can themselves lower the symmetry and reach such a state, so the difference between the two orders may be off by as much.", "r²SCAN0 began from r²SCAN's result, and ran on a coarser k-mesh. Its energy is corrected to the usual mesh by the change that r²SCAN shows between the two, which in a metal leaves it uncertain by 5 to 20 meV per atom."], "caution": "Some of these results are doubtful; see the notes after them.", "structure": {"cell": {"a": 4.349, "c": 5.627}, "sites": [["Mn", "2a", 0, 0, 0], ["Pt", "2c", "1/3", "2/3", 0.25], ["Ga", "2d", "1/3", "2/3", 0.75]], "relaxed_in": "r²SCAN0", "starting_structure": "a measured one from the Crystallography Open Database", "before_relaxation": {"space_group": "P6_3/mmc", "cell": {"a": 4.328, "c": 5.576}, "sites": [["Mn", "2a", 0, 0, 0], ["Pt", "2c", "1/3", "2/3", 0.25], ["Ga", "2d", "1/3", "2/3", 0.75]]}}, "values": {"volume_Å3_per_atom": 15.36, "density_g_per_cm3": 11.52, "band_gap_eV": 0.0, "magnetic_order": "ferromagnetic", "net_spin_moment_μB_per_formula_unit": 4.37, "largest_atomic_spin_moment_μB": 4.39}, "measured": ["Measured at an unlisted temperature: a = 4.328 Å and c = 5.576 Å (Journal of the Less-Common Metals 99, 125, 1984; COD 1523336). The relaxed volume is 1.9% larger."], "notes_on_the_results": {"notes": ["Relaxed MnPtGa: space group P6_3/mmc, 6 atoms in the primitive cell, 15.36 Å³ per atom, 11.52 g/cm³", "Neighbours: Mn has 2 Mn at 2.81 Å, 6 Pt at 2.88 Å and 6 Ga at 2.88 Å. Pt has 5 Ga (3 at 2.51 and 2 at 2.81 Å) and 6 Mn at 2.88 Å. Ga has 5 Pt (3 at 2.51 and 2 at 2.81 Å) and 6 Mn at 2.88 Å. The shortest Pt–Pt distance is 3.77 Å and Ga–Ga 3.77 Å.", "Formation energy: −0.844 eV per atom, from antiferromagnetic δ-Mn (space group Im-3m, not its usual form), fcc Pt (space group Fm-3m; taken without spin, since in our test a weakly magnetic state that lay 0.09 eV per atom lower on a coarse k-mesh couldn't be kept through a relaxation) and α-Ga (space group Cmce).", "Magnetism: undecided, since r²SCAN0 can't rank its best parallel and opposed orders. The results here are for the one that is ferromagnetic, with a net moment of 4.37 μB per formula unit (μ₀M = 1.107 T). The moments within atomic spheres, whose radii are about 0.4 of each atom's shortest bond and so grow with it, are Mn 4.39, Pt 0.12, Ga −0.07 μB. r²SCAN searched the magnetic orders from seven collinear starts, and its best with opposed spins was then relaxed in r²SCAN0 too. In r²SCAN0 that lies 31 meV per Mn above parallel spins, give or take 60 on these k-meshes, which is too little to rank them. In r²SCAN itself, the best order with opposed spins lies 8.4 meV per Mn above parallel spins.", "r²SCAN had relaxed the crystal to 15.06 Å³ per atom.", "Band gap (r²SCAN0): none, so it is a metal."], "on_the_method": {"caveats": ["Formation energy: −0.844 eV per atom, from antiferromagnetic δ-Mn (space group Im-3m, not its usual form), fcc Pt (space group Fm-3m; taken without spin, since in our test a weakly magnetic state that lay 0.09 eV per atom lower on a coarse k-mesh couldn't be kept through a relaxation) and α-Ga (space group Cmce)."]}}, "run_times": {"this_calculation": ["r²SCAN single point, 12 runs (spin-polarised): from 5 s (6 atoms, 448 k-points, light settings) to 16 s (6 atoms, 1,296 k-points) on 4 vCPUs (AMD EPYC), summing to 2.2 min.", "r²SCAN single point, 5 runs (spin-polarised): from 10 s (12 atoms, 480 k-points) to 1.9 min (24 atoms, 324 k-points) on 16 vCPUs, summing to 3.0 min.", "r²SCAN relaxation, 5 runs (spin-polarised): from 7 s (6 atoms, 1,296 k-points, 5 steps) to 44 s (24 atoms, 112 k-points, 5 steps) on 16 vCPUs, summing to 1.8 min.", "r²SCAN0 single point, 4 runs (spin-polarised): from 49 s (6 atoms, 48 k-points) to 7.8 min (24 atoms, 12 k-points) on 16 vCPUs, summing to 13 min.", "r²SCAN0 relaxation, 2 runs (spin-polarised): 54 s (6 atoms, 48 k-points, 4 steps) and 21 min (24 atoms, 12 k-points, 5 steps) on 16 vCPUs (AMD EPYC).", "Together these used 11 vCPU-hours."]}}